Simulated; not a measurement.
{"property": "capture of carriers at a defect's level", "host": "bixbyite In₂O₃", "formula": "In2O3", "space_group": "Ia-3", "defect": "F on a site of O next to a vacancy of O", "symbol": "F_O–v_O", "level": "(+3/+2)", "series": ["Capture at the levels of F_O–v_O in bixbyite In₂O₃", "Capture at the (+3/+2) level of F_O in bixbyite In₂O₃, alone and with a neighbouring defect", "Capture at the (+3/+2) level of v_O in bixbyite In₂O₃, alone and with a neighbouring defect"], "method": "Every value is calculated by DFT, and not measured, in our plane-wave PAW DFT code. Each is under its method's name: the screened hybrid HSE06; DD-r²SCAN, which is r²SCAN with a share of 1/ε∞ = 0.232 of unscreened exact exchange; the middle-range hybrid HISS; or plain r²SCAN, whose gap is too narrow. The cell has 160 sites, on r²SCAN's lattice, with one mean-value k-point and smooth cutoffs centred on 510 eV (HSE06 and HISS) and 570 eV (DD-r²SCAN and r²SCAN). Each charge's start came from a search of many sites, shapes and spins in r²SCAN and HSE06, on an earlier build. HSE06 relaxed those starts. To find two states that a downhill path joins, one charge's structure is then given the other charge and relaxed. Each method relaxed both states at those spins, and followed each along the line through the minima, with closed shells kept unpolarised. Lower electronic states were searched for at both minima's structures, and not at the other points. The points take a looser SCF tolerance than the default, which moved a test's energy by under 0.2 meV. Where the carrier leaves its orbital on the defect, the difference of the two curves is extended as a straight line. Levels have Kumagai and Oba's correction (Phys. Rev. B 89, 195205), and count from that method's own band edges. The ions beyond the cell are added, as a second vibration that a point charge displaces, to the relaxation energies, Huang–Rhys factors, light, barriers and cross-sections. Cross-sections follow Alkauskas, Yan and Van de Walle (Phys. Rev. B 90, 075202), on each method's anharmonic curves. All take HSE06's electron–phonon coupling with the bands within 26 meV of the edge, uncorrected for the cell's charge, and a point charge's Sommerfeld factor at HSE06's harmonic mean mass. That analysis is by our own code. There is no spin–orbit coupling, dispersion term, vibrational entropy or narrowing of the gap by vibrations.", "lab_check": {"result": "This kind missed most of the marks that were set before it was compared with measurements. Only its levels passed. The figures are HSE06's, mostly for Si, Ge and GaN, and no gate oxide or silicon nitride was checked.", "levels": "Passed in HSE06 and DD-r²SCAN, and missed in the other two. 55 of 57 were found, and missed by 0.13 eV on average (10% of the gap), and by up to 0.67. DD-r²SCAN's missed by 0.13, HISS's by 0.18 and r²SCAN's by 0.28. Differences within a host missed by 0.14 eV, which is 90% of their mean size, though those over 0.2 eV had the right sign in 93% of pairs. The only three in oxides (Ga₂O₃ and ZnO) were all about 0.4 eV too shallow (34 to 71% of their depth). HSE06's gaps of GaN and AlN are 8% too narrow, and the other hybrids' 5 to 16% too wide. Oxides' gaps may be further off.", "relaxation_energies": "Missed. 20 were too large by 0.17 eV on average (53% of the measured mean), as an offset and not a factor, and the other hybrids' were larger still. In GaN about 0.07 eV of that comes from how the measured ones are defined. Changes within a host were good to 28%, and those over 0.1 eV had the right sign in 96% of pairs. Ten phonon energies were 37% too low, largely as they leave out the ions beyond the cell.", "light": "Missed. All 16 energies were too low, by 0.45 eV on average (17%; DD-r²SCAN's missed by 12% and HISS's by 11%) and by up to 1.3 in ZnO, though changes over 0.2 eV within a host all had the right sign. Ten widths in GaN were within 11% on average, but their order was unreliable.", "cross_sections": "Missed badly. 30 of 44 got a value. The 16 that release under three times their relaxation energy were off by a median factor of 10, and by up to 10⁵. The other 14 were off by a median factor of about 6,000, and by up to 10¹⁰ or more, nearly all too low, as were all 7 at attractive centres.", "barriers": "Missed. The cross-sections' own had a value for only 11, which missed by 0.02 eV on average, or as much as their size. Of the 16 classical barriers on the curves, 8 were under 0.1 eV, and the rest were 0.12 to 2.3 eV. So a high barrier or a small cross-section here doesn't show that the real capture is slow."}, "known_error": "A random sample, of 69 levels of 25 defects, was repeated in HSE06 in a cell about twice as large, at one k-point. In gaps over 2 eV the levels moved by 0.3% of the gap on average, the relaxation energies by 1.5% of their mean and the barriers by 5% of theirs. In narrower gaps those were 1.3%, 7% and 27%, the last mostly in a few cases. Cross-sections typically moved under twofold, but at worst by over 10⁵ (in Ge). By the later, fuller set of those repeats, about one in nine distances between the minima, and one in seven Huang–Rhys factors, moved by 10% or more. Searching 26 crossings in all coordinates changed their barriers by about 20% of their mean, and lowered 5 by over 0.1 eV. In a small cell, VASP's HSE06 repeated 172 sums of the two relaxation energies to 0.3% of their mean in the wider gaps, and to 0.5% in the narrower. In one more it ended in another electronic state, and was 55% higher. A barrier that rests on an extended curve is rough. Searching 61 defects again, with three times the random moves, found a lower state at 7 of their 183 stable charges (4%).", "definitions": "Q is the mass-weighted distance along the straight line from the higher charge's minimum (x = 0) to the lower's (x = 1). A charge's relaxation energy is its energy at the other's structure above its own minimum. Its phonon energy is from the cell's curvature along Q about that minimum, and its Huang–Rhys factor counts the phonons in its relaxation. A barrier on the curves is the least classical energy at which the two states meet, with the carrier at its band's edge. Tunnelling or a crossing off the line can make a real activation energy far lower, and a repulsive centre's field adds to it. Marcus's is (released − λ)²/4λ, for the mean relaxation energy λ, where the two are within twofold. A capture is inverted if it releases more than the final charge's relaxation energy. Light's energies are vertical ones, between the level and that band's edge. They're given where they lie in the gap and both charges keep the carrier on the defect, and don't show that it glows. A width is at half height, for a Gaussian. It takes one vibration along the line for all those in the cell, and so is narrower than they would give wherever soft and stiff ones both take part. A cross-section is for direct capture by many phonons alone, into one final structure, and is the coefficient over √(3kT/m), with the density-of-states mass. It leaves out capture through excited or hydrogen-like states, other vibrations, Auger capture and light, so a real one can be far larger. The carrier is taken to be in its band, though many oxides trap holes by themselves. A host's atom between the sites, with an empty site beside it, has sometimes just swung aside by about 1 Å, with its bonds whole. A small v is a vacancy.", "notes_with_values_in_HSE06_unless_they_name_another_method": ["In this host HSE06 traps a hole with no defect, about 0.12 eV from its band's edge. So a defect binds one only by as much as its level is deeper than that.", "Some of these results are doubtful; see the notes after them."], "band_gap_eV": {"HSE06": 2.6, "DD-r²SCAN": 3.52, "HISS": 3.55, "r²SCAN": 1.67}, "level_above_valence_band_eV": {"HSE06": 2.16, "DD-r²SCAN": 2.66, "HISS": 2.84, "r²SCAN": 1.32}, "distance_between_the_minima_u½Å": {"HSE06": 2.6, "DD-r²SCAN": 3.02, "HISS": 3.12, "r²SCAN": 2.41}, "longest_move_of_an_atom_Å": {"HSE06": 0.15, "DD-r²SCAN": 0.18, "HISS": 0.18, "r²SCAN": 0.14}, "part_of_each_relaxation_energy_from_ions_beyond_the_cell_eV": 0.22, "states": [{"charge": 3, "net_spin_μB": 0, "structure_in_HSE06": "One F lies on a 4-fold site of O, with 4 In at 2.25 to 2.42 Å and 5 O at 2.76 to 2.80 Å. A 4-fold site of O is empty, 3.61 Å from the F.", "relaxation_energy_eV": {"HSE06": 0.66, "DD-r²SCAN": 0.83, "HISS": 0.9, "r²SCAN": 0.56}, "phonon_energy_meV": {"HSE06": 23, "DD-r²SCAN": 23, "HISS": 24, "r²SCAN": 22}, "Huang_Rhys_factor": {"HSE06": 22.0, "DD-r²SCAN": 29.0, "HISS": 32.0, "r²SCAN": 19.0}}, {"charge": 2, "net_spin_μB": 1, "structure_in_HSE06": "One F lies on a 4-fold site of O, with 4 In at 2.23 to 2.41 Å and 5 O at 2.75 to 2.82 Å. A 4-fold site of O is empty, 3.60 Å from the F.", "relaxation_is_a_rough_one_from_an_extended_curve_in": "HSE06, DD-r²SCAN, HISS and r²SCAN", "relaxation_energy_eV": {"HSE06": 0.55, "DD-r²SCAN": 0.62, "HISS": 0.66, "r²SCAN": 0.39}, "phonon_energy_meV": {"HSE06": 17, "DD-r²SCAN": 20, "HISS": 21, "r²SCAN": 15}, "Huang_Rhys_factor": {"HSE06": 23.0, "DD-r²SCAN": 23.0, "HISS": 24.0, "r²SCAN": 14.0}}], "electron_capture": {"reaction": "F_O–v_O(+3) + e⁻ → F_O–v_O(+2)", "centre": "attractive", "energy_released_eV": {"HSE06": 0.45, "DD-r²SCAN": 0.86, "HISS": 0.7, "r²SCAN": 0.34}, "barrier_rests_on_an_extended_curve_in": "HSE06, DD-r²SCAN, HISS and r²SCAN", "barrier_on_the_curves_eV": {"HSE06": 0.0, "DD-r²SCAN": 0.02, "HISS": 0.0, "r²SCAN": 0.0}, "Marcus's_barrier_eV": {"HSE06": 0.01, "DD-r²SCAN": 0.01, "HISS": 0.0, "r²SCAN": 0.01}, "absorbed_light_that_frees_the_carrier_eV": {"HSE06": 1.1, "DD-r²SCAN": 1.69, "HISS": 1.61, "r²SCAN": 0.9}, "no_cross_section": "No usable electron–phonon coupling was obtained."}, "hole_capture": {"reaction": "F_O–v_O(+2) + h⁺ → F_O–v_O(+3)", "centre": "repulsive", "energy_released_eV": {"HSE06": 2.16, "DD-r²SCAN": 2.66, "HISS": 2.84, "r²SCAN": 1.32}, "Marcus's_barrier_eV": {"HSE06": 1.0, "DD-r²SCAN": 1.29, "HISS": 1.35, "r²SCAN": 0.38}, "emitted_light_eV": {"HSE06": 1.5, "DD-r²SCAN": 1.83, "HISS": 1.94, "r²SCAN": 0.77}, "its_width_at_0_K_eV": {"HSE06": 0.41, "DD-r²SCAN": 0.43, "HISS": 0.44, "r²SCAN": 0.38}, "doubts_on_the_cross_section": "In HSE06 the capture releases over three times its relaxation energy, where one vibration gives far too little, and other routes usually take over. The coupling along the line is very weak, as it is where symmetry forbids it, so other vibrations, or a band just past the edge, may carry the capture. A point charge overstates the repulsion of so heavy or weakly screened a carrier.", "direct_multiphonon_cross_section_at_300_K_cm²": {"HSE06": "under 1e-24", "DD-r²SCAN": "under 1e-24", "HISS": "under 1e-24", "r²SCAN": "under 1e-24"}, "in_HSE06": {"coupling_eV_per_u½Å": 0.0014, "coupling_taken_at": "F_O–v_O(+2)", "Sommerfeld_factor_at_300_K": 2.3e-10}}, "agreement_between_methods": {"the_level_lies": {"in the gap's upper half": "HSE06, DD-r²SCAN, HISS and r²SCAN"}, "the_lower_barrier_on_the_curves_is": {"the electron's": "HSE06, DD-r²SCAN, HISS and r²SCAN"}, "the_electron's_capture_is": {"not inverted": "HSE06 and r²SCAN", "inverted": "DD-r²SCAN and HISS"}, "the_hole's_capture_is": {"inverted": "HSE06, DD-r²SCAN, HISS and r²SCAN"}, "range_of_λ_among_the_hybrids_as_percent_of_its_mean": 26}, "atoms_in_HSE06": {"orbital_that_takes_the_carrier": "By Löwdin's projections at x = 0.75 and one k-point, which can make like atoms differ, it has 14% on In3 (mostly p), 7% on In5 (mostly p) and 5% on In4 (mostly p), and 17% on the half of the atoms that is furthest from the defect.", "bonds_and_near_distances_that_change_most_Å_from_+3_to_+2": ["In5–In3 4.126 → 3.884", "In7–In3 4.313 → 4.123", "In3–In4 3.635 → 3.492", "O5–In8 2.449 → 2.317", "In9–O1 2.490 → 2.366", "In3–F1 2.319 → 2.393", "O7–In3 2.093 → 2.150", "O1–In3 2.078 → 2.130", "In6–O1 2.214 → 2.172"], "shortest_distances_between_a_vacancy's_neighbours_Å": ["In–In 3.60 → 3.52 (3.36 in the perfect crystal)", "In–In 3.64 → 3.49 (3.37 in the perfect crystal)", "In–In 3.69 → 3.61 (3.37 in the perfect crystal)", "In–In 3.71 → 3.60 (3.36 in the perfect crystal)", "In–In 4.13 → 3.88 (3.84 in the perfect crystal)", "In–In 4.31 → 4.12 (3.86 in the perfect crystal)"], "columns": "atom | place at x = 0, in Å from the defect's middle | move to x = 1, in Å | moments at x = 0 and 1, in μB | Bader charges likewise", "nearest_atoms": ["F1 | -1.40 1.13 -0.15 | 0.01 0.00 -0.02 | 0.00 0.01 | -0.82 -0.82", "In1 | -2.34 0.01 -1.87 | 0.01 0.00 0.01 | 0.00 0.01 | 2.00 1.99", "In2 | -2.30 2.72 1.21 | 0.03 -0.02 0.00 | 0.00 0.00 | 2.00 1.99", "In3 | 0.30 0.52 1.30 | 0.08 -0.12 -0.04 | 0.00 0.17 | 1.91 1.69", "In4 | 2.93 0.11 -1.18 | -0.03 0.00 0.04 | 0.00 0.07 | 1.93 1.86", "In5 | 2.98 -2.62 1.17 | -0.07 0.07 0.00 | 0.00 0.10 | 1.92 1.82", "In6 | -0.02 2.63 -1.46 | 0.01 0.01 0.00 | 0.00 0.01 | 1.98 1.97", "In7 | 0.52 -2.65 -1.61 | 0.03 0.05 0.06 | 0.00 0.07 | 1.92 1.87", "O1 | 1.35 1.32 -0.30 | 0.04 0.13 0.01 | 0.00 0.06 | -1.28 -1.29", "O2 | 1.77 -1.10 -2.43 | 0.02 0.01 -0.04 | 0.00 0.03 | -1.30 -1.30", "O3 | 1.84 -3.72 -0.25 | 0.00 -0.04 0.01 | 0.00 0.03 | -1.29 -1.30", "O4 | 4.04 -1.49 -0.28 | 0.04 0.00 -0.01 | 0.00 0.03 | -1.29 -1.30", "O5 | -0.67 -1.14 1.95 | -0.09 0.00 0.08 | 0.00 0.05 | -1.30 -1.30", "O6 | -0.85 1.24 -2.86 | 0.01 0.01 -0.01 | 0.00 0.00 | -1.30 -1.30", "O7 | -0.93 1.67 2.55 | 0.04 -0.04 -0.05 | 0.00 0.00 | -1.30 -1.31", "In8 | -2.28 0.08 3.33 | 0.02 -0.01 -0.02 | 0.00 0.01 | 1.97 1.97", "In9 | 2.88 2.62 1.16 | -0.03 0.00 -0.02 | 0.00 0.01 | 1.97 1.97"]}, "curves_in_HSE06": {"columns": "x | Q in u½Å | the cell's energy in eV above its own minimum, of F_O–v_O(+3) | of F_O–v_O(+2). Brackets mark a point that the curve leaves out, as one charge's electrons are changing their state there or before it, and a dash one that wasn't obtained.", "points": ["-2.56 | -6.66 | 2.601 | (2.861)", "-1.87 | -4.86 | 1.397 | (1.666)", "-1.21 | -3.15 | 0.594 | (0.859)", "-0.57 | -1.49 | 0.136 | (0.370)", "0.00 | 0.00 | 0.000 | (0.142)", "0.25 | 0.65 | 0.026 | (0.086)", "0.50 | 1.30 | 0.107 | (0.043)", "0.75 | 1.95 | 0.242 | 0.012", "1.00 | 2.60 | 0.433 | 0.000", "1.87 | 4.87 | 1.543 | 0.242", "2.33 | 6.06 | 2.395 | 0.625", "2.90 | 7.56 | 3.715 | 1.413", "3.50 | 9.11 | (5.303) | 2.607"]}, "host_crystal": {"primitive_cell_Å": ["5.0785 5.0785 5.0785", "5.0785 -5.0785 -5.0785", "-5.0785 5.0785 -5.0785"], "supercell_matrix": [[-1, 1, 0], [-1, -1, -2], [-1, -2, -1]], "nearest_image_Å": 14.4, "means_over_directions_in_r²SCAN": {"optical_permittivity": 4.31, "static_permittivity": 10.5, "mean_longitudinal_optical_phonon_meV": 70}, "masses_of_one_band_and_valley_in_HSE06": {"electron": {"density_of_states": 0.22, "harmonic_mean": 0.22}, "hole": {"density_of_states": 5.0, "harmonic_mean": 4.4}}}, "notes_on_the_results": {"notes_with_values_in_HSE06_unless_they_name_another_method": ["In the search for starts this pair at +3 and +2 lay above its separated parts at every Fermi level, so there it isn't bound, and would last only while they can't move.", "When the lowest F_O–v_O(+3) was given an electron, it relaxed to a state 0.06 eV above the lowest F_O–v_O(+2)."]}, "run_times": ["HSE06 relaxation and search for lower electronic states in our DFT code, 4 runs (159 atoms): 22 to 28 s each on one H100.", "HSE06 in our DFT code: both charges' relaxations, the points of both curves, and the searches for lower electronic states (159 atoms): 231 s on one H100.", "HSE06 relaxation of the perfect supercell, and band edges in the primitive cell, in our DFT code (160 atoms): 18 s on one H200.", "HSE06 electron–phonon couplings with the band edges in our DFT code (159 atoms): 149 s on one H100.", "DD-r²SCAN in our DFT code: both charges' relaxations, the points of both curves, and the searches for lower electronic states (159 atoms): 293 s on one H100.", "DD-r²SCAN relaxation of the perfect supercell, and band edges in the primitive cell, in our DFT code (160 atoms): 16 s on one H100.", "HISS in our DFT code: both charges' relaxations, the points of both curves, and the searches for lower electronic states (159 atoms): 229 s on one H100.", "HISS relaxation of the perfect supercell, and band edges in the primitive cell, in our DFT code (160 atoms): 38 s on one H200.", "r²SCAN in our DFT code: both charges' relaxations, the points of both curves, and the searches for lower electronic states (159 atoms): 996 s on 32 vCPUs (AMD EPYC 9755).", "r²SCAN relaxation of the perfect supercell, and band edges in the primitive cell, in our DFT code (160 atoms): 84 s on 32 vCPUs (Intel Xeon)."]}